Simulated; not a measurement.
{"formula": "SmZnTl", "space_group": "P6_3/mmc", "property": "surface energy and work function", "of": {"face": "(1 1 -2 1)", "terminations": ["half a plane of ZnTl, with Sm at 0.56 Å beneath it as cut", "half a plane of ZnTl, with Sm at 0.56 Å beneath it as cut"]}, "method": {"name": "r²SCAN on a slab", "program": "our DFT code", "known_error": "In our r²SCAN tests, work functions were 0.2 eV too low on average and up to 0.7 (37 faces of 16 crystals), and five elements' mean surface energies within 21% of measurement; compounds' are untested."}, "notes": ["The surface stress is rough: in our test on one face of a metal, it went from 0.8 to 1.9 N/m with the mesh and the thickness.", "The cut leaves half of one plane on each side, and a face that ends in a whole plane can have very different values.", "The cut breaks 14.0 Sm–Tl (3.30 Å), 14.0 Sm–Zn (3.30 Å), 6.2 Zn–Tl (2.69 Å) and 1.6 Sm–Sm (3.80 Å) bonds per nm², for the two new faces together.", "The slab's two sides end in the same planes, but their atoms may lie differently, so its energy and stress are their means, and any pair of numbers has one for each.", "The slab is bare and stoichiometric. A learned potential (PET-OMat) chose its cut and starting positions, from which r²SCAN relaxed it, with its middle held. A reconstruction may have been missed, and no other thickness was tried.", "The values leave out spin–orbit coupling.", "The remaining notes are on the crystal's structure and ground state.", "A real form can lie above another if it is made at high pressure or temperature. DFT can also misrank two forms, as r²SCAN puts rutile above anatase, and hcp Co above bcc.", "Sm is calculated as trivalent, with its 4f electrons held in the core, so their moment and levels are left out. Its PAW file is pslibrary's, regenerated with an added f projector that was set by agreement with VASP.", "The ground state's values with spin–orbit coupling are our DFT code's without it, plus the changes that VASP finds in r²SCAN, since our DFT code can't add it with our PAW files that hold 4f electrons in the core."], "caution": "Some of these results are doubtful; see the notes after them.", "values": {"mean_surface_energy_J_per_m2": 1.15, "work_function_eV": [3.59, 3.59], "mean_tensile_surface_stress_averaged_over_directions_N_per_m": 1.1, "outer_atoms_move_out_from_slab_middle_A": [{"Zn": -0.37, "Tl": -0.07}, {"Zn": -0.4, "Tl": -0.03}]}, "structure": {"cell": {"a": 4.667, "c": 7.591}, "sites": [["Sm", "2a", 0, 0, 0], ["Zn", "2c", "1/3", "2/3", 0.25], ["Tl", "2d", "1/3", "2/3", 0.75]], "relaxed_in": "r²SCAN", "starting_structure": "a calculated one from the Materials Project", "slab": {"atoms": 60, "thickness_A": 11.2, "surface_cell": {"a": 8.91, "b": 14.49, "gamma": 83.7}}}, "ground_state": {"method": "r²SCAN", "program": "our DFT code", "energy_above_hull_meV_per_atom": 48, "magnetic_order_without_4f_moments": "none"}, "notes_on_the_results": {"notes": ["Relaxing forms new Zn–Tl bonds of 2.84 Å in place of severed ones.", "It moves Tl atoms by up to 1.7 Å, so the values are of a face that has rearranged, and may no longer end as it was cut.", "Relaxed in a learned potential, the crystal itself gains a little by distorting, which may have lowered this surface energy by up to 0.09 J/m².", "Another cut of this face gives 1.17 J/m², as the mean of its two sides.", "Another cut of this face gives 1.16 J/m².", "The remaining notes are on the crystal's structure and ground state.", "The crystal lies 48 meV per atom above another structure of this formula, one from OQMD in space group P6_3mc."]}, "run_times": {"this_property": ["The learned potential PET-OMat, first guess at the structure, which DFT may not use (6 atoms): 9 s on 4 vCPUs (Intel Xeon).", "The learned potential PET-OMat, screening and relaxations of candidate slabs, 4 runs (at most 112 atoms): from 51 s (1 face) to 3.3 min (13 faces) on 16 vCPUs (Intel Xeon), summing to 6.5 min.", "Our DFT code, r²SCAN relaxation in a fixed cell, 7 runs (cell with vacuum): from 55 s (48 atoms, 15 k-points, 5 steps) to 6.6 min (60 atoms, 15 k-points, 9 steps) on 16 vCPUs (AMD EPYC), summing to 21 min.", "Our DFT code, r²SCAN single point, 11 runs: from 26 s (12 atoms, 756 k-points) to 4.0 min (84 atoms, 18 k-points, cell with vacuum) on 16 vCPUs (AMD EPYC), summing to 20 min.", "Our DFT code, r²SCAN single point (6 atoms, 1,512 k-points): 80 s on 4 vCPUs (AMD EPYC).", "Together these used 13 vCPU-hours.", "These runs were for 7 cuts of its faces together."]}}